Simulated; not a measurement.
{"formula": "K3YSb2Se6", "space_group": "C2/m", "property": "Mössbauer parameters", "of": {"nucleus": "121Sb"}, "method": {"name": "r²SCAN+rVV10", "program": "dft", "known_error": "In our tests its isomer shifts missed 16 measured ones by 0.5 mm/s on average, and its quadrupole couplings missed 83 measured ones of various elements, three of them Sb's, by 10% in the median."}, "notes": ["The parameters are for atoms at rest. Velocities are for the γ ray of 37.13 keV. The coupling is eQVzz, for the ground level's tabulated quadrupole moment Q of −543 mb (Stone, IAEA, INDC(NDS)-0833, 2021).", "The isomer shift is against InSb, from the density at the nucleus by a straight line that is fitted to the measured shifts of 16 sites. In our tests that line put InSb itself at +0.47 mm/s, and not at zero. How well it ranks similar crystals hasn't been tested.", "Spin–orbit coupling is left out, which can move the gradients at and beside Sb. In our tests it moved some heavy elements' by next to nothing, and Bi's in Bi₂Se₃ by over half.", "The remaining notes are on the crystal's structure and ground state.", "The gap in r²SCAN+rVV10 is typically 20 to 30% too narrow, by our tests."], "structure": {"cell": {"a": 7.261, "b": 12.578, "c": 7.935, "beta": 107.77}, "sites": [["K", "2a", 0, 0, 0], ["K", "4g", 0, 0.3316, 0], ["Y", "2d", 0, 0.5, 0.5], ["Sb", "4h", 0, 0.1666, 0.5], ["Se", "4i", 0.2379, 0, 0.7091], ["Se", "8j", 0.2355, 0.334, 0.7085]], "relaxed_in": "r²SCAN+rVV10", "starting_structure": "a calculated one from the Alexandria database"}, "values": {"sites": {"Sb": {"isomer_shift_mm_per_s": -8.38, "quadrupole_coupling_mm_per_s": 0.47, "Vzz_1e21_V_per_m2": -1.07, "asymmetry": 0.02, "Vzz_axis": "at 56° to its shortest bond (to Se)"}}}, "ground_state": {"method": "r²SCAN+rVV10", "program": "dft", "energy_above_hull_meV_per_atom": 15, "magnetic_order": "none"}, "notes_on_the_results": {"notes": ["By Löwdin's projections, Sb's valence shell holds 1.95 s and 2.33 p electrons, of which the p orbital along the axis of Vzz holds 0.79 electrons, and the two across it 0.77 each on average. These counts move charge from anions to cations, so they compare only between sites with like neighbours, and to about 0.03 electron. In our tests an imbalance of under 0.2 electron followed the gradient poorly. In a few test crystals an s electron was worth about −19 mm/s of shift, and a p electron +1."]}, "run_times": {"this_property": ["r²SCAN+rVV10 single point with electric field gradients (12 atoms, 108 k-points): 16 s on 16 vCPUs (Intel Xeon).", "r²SCAN+rVV10 single point (12 atoms, 108 k-points): 19 s on 16 vCPUs (Intel Xeon).", "Together these used 9.3 vCPU-minutes."]}}